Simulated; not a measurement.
{"formula": "AgPtSe4", "space_group": "Imma", "property": "plasma frequency and Fermi velocity", "method": {"name": "r²SCAN+rVV10", "program": "The DFT code and BoltzTraP2 26.3.1", "known_error": "In our tests on 28 metals, its plasma frequencies missed the measured ones by 13% in the median and were mostly too high, most of all in the magnets Fe and FeSn, at 1.7 and 2.6 times the measured."}, "notes": ["BoltzTraP2 interpolated the bands from 2272 irreducible k-points. The sums over the Fermi surface are at 300 K, without spin–orbit coupling. The plasma frequency is Drude's, unscreened. All electrons are taken to have one mean free path λ, which isn't calculated. Correlations that make electrons heavier are left out."], "values": {"plasma_frequency_eV": 1.89, "rms_fermi_velocity_1e5_m_per_s": 3.27, "resistivity_times_mean_free_path_1e-16_ohm_m2": 48.3, "lowest_plasma_frequency_eV": 0.74, "highest_plasma_frequency_eV": 2.82, "resistivity_times_mean_free_path_along_best_axis_1e-16_ohm_m2": 22.3, "resistivity_times_mean_free_path_along_worst_axis_1e-16_ohm_m2": 294}, "structure": {"cell": {"a": 6.902, "b": 7.232, "c": 11.515}, "sites": [["Ag", "4c", 0.25, 0.25, 0.25], ["Pt", "4a", 0, 0, 0], ["Se", "8h", 0, 0.0882, 0.7907], ["Se", "8i", 0.2465, 0.25, 0.0331]], "relaxed_in": "r²SCAN+rVV10", "starting_structure": "a calculated one from the Alexandria database"}, "ground_state": {"method": "r²SCAN+rVV10", "program": "dft", "energy_above_hull_meV_per_atom": 109, "magnetic_order": "none"}, "notes_on_the_results": {"notes": ["The plasma frequency is 2.82 eV along a, 1.47 along b and 0.74 along c, with a root mean square of 1.89. On their own k-mesh, these sums have 0.31 states per eV and atom at the Fermi level.", "The resistivity times λ is 22.3 × 10⁻¹⁶ Ω m² along a, 71.8 along b and 294 along c, with a harmonic mean of 48.3."]}, "run_times": {"this_property": ["r²SCAN+rVV10 single point with band energies, 10 runs (12 atoms, 180 k-points): from 13 s (bands at 48 k-points) to 92 s (bands at 1,136 k-points) on 16 vCPUs (Intel Xeon), summing to 8.3 min.", "BoltzTraP2, band interpolation and Boltzmann transport, 5 runs (12 atoms, 3 bands): from 2 s (129 irreducible k-points) to 28 s (2,272 irreducible k-points) on 4 vCPUs (AMD EPYC), summing to 43 s.", "Together these used 2.3 vCPU-hours."]}}